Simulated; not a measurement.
{"formula": "La2CoS", "space_group": "Cmcm", "property": "orbital make-up of the electronic states", "method": {"name": "r²SCAN+rVV10, with Löwdin's projections of the states", "program": "our DFT code", "known_error": "In our tests on 61 crystals, our DFT code and VASP agreed within 0.05 eV on a centre and 1 point on a share nine times in ten, but another choice of orbitals often changes a share by 10 to 60% of itself, and typically moves a centre by 0.1 eV, or by 0.3 for an early metal's d and 0.7 for a metal's p."}, "notes": ["Our DFT code projects the states on free atoms' orbitals, made orthogonal by Löwdin's method, and our own script averages over energy, so counts and shares are approximate.", "A shell's centre is the mean energy of the middle 80% of its filled states, over all its element's atoms, and its marks are the means around their 10% and 90% points. Its count includes its share of the bonds, so a formally empty shell has one too.", "Energies are from the Fermi level, and states are counted down to −12 eV, or −17 for La 5d and S 3p. A shell may have gaps between its marks, so its centre is a mean and needn't be a level. Weight in a distant band can pull a mark far out, and the centre too.", "Densities of states are of both spins, and are converged to about 5%, except beside narrow peaks and in dips. Those at the Fermi level are averaged over about 0.1 eV, so beside a steep edge they take in its tail.", "The rest of the states lies in shells that aren't named, such as most elements' outer s, or in no orbital, as between the atoms. Most metals' empty p shells aren't projected on, so their neighbours' counts and shares take in part of that weight.", "The d shell of La is wide enough to take in part of the neighbours' states, so its weight in the filled states and at the Fermi level can be too high.", "The f shell of La is empty in the free atom, so its count is mixed in from other states, and its weight in the filled states and at the Fermi level depends much on the projection.", "The remaining notes are on the crystal's structure and ground state.", "r²SCAN+rVV10 can give a metal moments that are too large, or that the real one lacks, and can choose the wrong order."], "structure": {"cell": {"a": 4.146, "b": 24.284, "c": 4.063}, "sites": [["La", "4c", 0, 0.0667, 0.25], ["La", "4c", 0, 0.3099, 0.25], ["Co", "4c", 0, 0.4786, 0.25], ["S", "4c", 0, 0.1899, 0.25]], "relaxed_in": "r²SCAN+rVV10", "starting_structure": "a calculated one from the Alexandria database"}, "values": {"filled_shells": {"La 5d": {"electrons_per_atom": 2.2, "centre_eV": -2.26, "lower_mark_eV": -6.8, "upper_mark_eV": -0.3}, "La 4f": {"electrons_per_atom": 0.2, "centre_eV": -1.98, "lower_mark_eV": -4.7, "upper_mark_eV": -0.2}, "Co 3d": {"electrons_per_atom": 7.8, "centre_eV": -1.98, "lower_mark_eV": -3.5, "upper_mark_eV": -0.6}, "S 3p": {"electrons_per_atom": 4.5, "centre_eV": -4.59, "lower_mark_eV": -5.3, "upper_mark_eV": -3.9}}, "states_at_the_fermi_level_per_eV_per_atom": 0.43, "mean_states_per_eV_per_atom_in_ranges_from_the_fermi_level": {"−1.5 to 0 eV": 0.88, "−0.3 to 0 eV": 0.88, "0 to 0.3 eV": 0.46, "0 to 1.5 eV": 1.0}, "shares_at_the_fermi_level_percent": {"La 5d": 57, "Co 3d": 18, "La 4f": 10, "S 3p": 3, "the rest": 13}, "states_at_the_fermi_level_per_eV_per_atom_of_its_element": {"La 5d": 0.49, "La 4f": 0.083, "Co 3d": 0.3, "S 3p": 0.05}}, "ground_state": {"method": "r²SCAN+rVV10", "program": "our DFT code", "energy_above_hull_meV_per_atom": 80, "magnetic_order": "antiferromagnetic"}, "notes_on_the_results": {"notes": ["Within 1.5 eV of the Fermi level the density of states, per eV and atom and averaged over about 0.1 eV, is highest (1.87) at the upper end of that range. Within 1.5 eV of the Fermi level it is lowest (0.41) at +0.10 eV."]}, "run_times": {"this_property": ["Our DFT code, r²SCAN+rVV10 single point with density of states (16 atoms, 135 k-points, 768-point k-mesh for the density of states, spin-polarised): 3.1 min on 16 vCPUs (Intel Xeon)."]}}